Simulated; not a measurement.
{"step": "Si• + NH₃ → Si–NH₂ + H", "site": "a dangling bond on Si, backed by three Si (a centre of the Pb family)", "place": "0.9 Å into the Si₀.₇₅Ge₀.₂₅ from interface 1, strained Si₀.₇₅Ge₀.₂₅(110) under SiO₂", "stack": "SiO₂ on strained Si₀.₇₅Ge₀.₂₅(110)", "series": ["a molecule that passivates one dangling bond and frees an H atom (at H121, a dangling bond on Si, backed by three Si (a centre of the Pb family)) in a stack of SiO₂ on strained Si₀.₇₅Ge₀.₂₅(110), by the molecule", "the step X• + NH₃ → X–NH₂ + H (X is the site's own atom), at the dangling bonds in a stack of SiO₂ on strained Si₀.₇₅Ge₀.₂₅(110)", "X• + NH₃ → X–NH₂ + H (X is the site's own atom), at the dangling bond that H121 leaves in a stack of SiO₂ on Si(110), and in stacks of the same bonding, by the channel's share of Ge"], "model": "The clean cell has 231 atoms and is 10.9 × 11.5 Å in the plane. It repeats 19 Å of Si₀.₇₅Ge₀.₂₅ and 12 Å of amorphous SiO₂, with no vacuum. In the plane the Si₀.₇₅Ge₀.₂₅ has r²SCAN's lattice constant of Si (a = 5.444 Å). The alloy has its share of Ge in each plane, at random, but its atoms that bond to the film's anions are all Si, and so are those that bear H. Its band edges are those of a 16-atom cell, which in r²SCAN lay within 0.06 eV (about 10% of the gap) of the mean of six random 64-atom ones. The film is one small, fully bonded network of about 2.3 g/cm³, which stands in for the glass. The channel's atoms with one, two and three bonds to O number 10, 1 and 0 at interface 1, and 10, 0 and 0 at interface 2. The cell has the bonds of a model of SiO₂ on Si(110). That is one of 48 networks that were annealed by switching bonds under a model of springs, with six H atoms on chosen sorts of site. The learned potential PET-MAD relaxed the lowest, and r²SCAN chose among eight for a low energy, a clean gap, a small field in the channel and a usual density. The cell was aged until 47 anneals and pushes with PET-MAD proposed nothing that r²SCAN put 0.01 eV lower. r²SCAN then relaxed its atoms and its period. A real interface has many local structures, and this is only one.", "method": "Plane-wave PAW DFT in our DFT code, with waves that fade out about a cutoff of 510 eV and end at 561, the one k-point (¼, ¼, ¼) and 0.01 eV of Gaussian smearing. A model of springs sketched routes for this step, with its possible partners and the sides from which they meet. PET-MAD and another learned potential followed those, and proposed 7 routes. The meta-GGA r²SCAN took a single point at each one's top, and relaxed the ends of the lowest 5, with all atoms free in a fixed lattice. It ran a climbing-image nudged elastic band of five inner images on 2 of them, and the one with about the lowest top is given, with a preference for the named bonds and for low ends. The screened hybrid HSE06 then relaxed that route's ends and band again. The values in the double range-separated hybrid HISS and the long-range corrected hybrid LC-ωPBE are single points on HSE06's structures. The values in r²SCAN+rVV10 and the GGA RPBE are single points on r²SCAN's structures. The periodic images of each stage's fitted dipole are removed by this study's own model of layered dielectrics. Every functional's start, top and end were solved with a search for lower electronic states. This is one step at one site of one model, and another mechanism can be lower. The energies have no vibrations, tunnelling or temperature.", "known_errors": "Against 10 measured activation energies of H₂'s reaction with dangling bonds and of the H's loss, with zero-point terms, HSE06 was 0.35 eV off on average (16% of their size). That missed our marks, but beat predicting no change between like cases. The others' mean misses were: HISS 0.36 eV (17%), r²SCAN 0.39 eV (18%). At the Si and Ge of a channel, its barriers counted from H₂ in the gas were on average 0.33 eV too low (21%), and its energies to free an H atom 0.48 eV too high (18%). Some of the measured barriers count from H₂ dissolved in the oxide, which could move that first error by 0.1 eV (6%) either way. Those are all in Si, SiGe, SiC or SiO₂, and no other material's, passivant's or step's energy was checked. In 162 cases drawn at random, a wider search from another seed found a top over 0.1 eV lower in r²SCAN for 11, by up to 1.05 eV (65% of its barrier). In 124 cases, VASP's r²SCAN barrier on the same structures differed by 0.01 eV on average (0.9%). A site alone was relaxed once from the clean stack's structure, with no search for lower forms. ", "notes": ["In HSE06 and r²SCAN the step between the relaxed ends differs from its name, as Si110–N232 is bonded at both ends.", "In HSE06 and r²SCAN the H that is given off ends bonded to Si100, and not as a free atom.", "In r²SCAN another route's end, with the products placed otherwise, lies 0.14 eV under this one's, so the barrier from there is that much higher.", "In HSE06, HISS, LC-ωPBE, r²SCAN, r²SCAN+rVV10 and RPBE the start has an electron in the stack's own bands, or on atoms further from the site. Its energy then may depend on this thin cell, so no barrier or reaction energy uses it."], "conventions": "The reaction energy is the end's less the start's. Each is this route's own local minimum, with the reactants or the products side by side, and their lowest form can lie well under it. Atoms keep their numbers in the clean stack, but for added ones and the site's own H, which follow those, and z runs across the layers. Each near atom is given in one periodic image, so a bond may cross the cell's edge. An IAO charge is an atom's charge in our DFT code's intrinsic atomic orbitals.", "bonds_in_HSE06": {"broken": ["N232–H235"], "formed": ["Si100–H235"]}, "reverse_barrier_eV": {"HSE06": 0.21, "HISS": 0.31, "LC-ωPBE": 0.33, "r²SCAN": 0.23, "r²SCAN+rVV10": 0.21, "RPBE": 0.16}, "eV over the neutral dangling bond alone and NH₃ in the gas": {"top": {"HSE06": 1.01, "HISS": 1.13, "LC-ωPBE": 1.2, "r²SCAN": 0.74, "r²SCAN+rVV10": 0.5, "RPBE": 1.32}, "end": {"HSE06": 0.79, "HISS": 0.82, "LC-ωPBE": 0.88, "r²SCAN": 0.52, "r²SCAN+rVV10": 0.28, "RPBE": 1.17}}, "paths": {"HSE06": {"distance_along_it_angstrom": [0.0, 0.56, 1.08, 1.55, 2.05, 2.56, 3.04], "uncorrected_energy_eV": [0.0, 0.06, 0.22, 0.51, 1.45, 1.27, 1.23], "lengths_angstrom": {"Si100–H235": [3.44, 3.16, 2.82, 2.45, 1.89, 1.61, 1.6], "Si110–N232": [1.89, 1.89, 1.9, 1.88, 1.77, 1.72, 1.72], "N232–H235": [1.03, 1.03, 1.02, 1.04, 1.6, 2.17, 2.43]}}, "r²SCAN": {"distance_along_it_angstrom": [0.0, 0.45, 1.0, 1.52, 2.05, 2.58, 3.08], "uncorrected_energy_eV": [0.0, 0.03, 0.18, 0.44, 1.33, 1.15, 1.1], "lengths_angstrom": {"Si100–H235": [3.45, 3.24, 2.89, 2.51, 1.9, 1.61, 1.59], "Si110–N232": [1.9, 1.9, 1.9, 1.9, 1.78, 1.73, 1.73], "N232–H235": [1.03, 1.03, 1.02, 1.03, 1.58, 2.18, 2.43]}}}, "hydrogen's_vibrations_in_r²SCAN": {"moving_atoms_with_all_others_held": ["H235"], "harmonic_modes_per_cm": {"start": [1108, 1273, 3148], "top": ["918i", 713, 912], "end": [388, 574, 1568]}, "zero_point_energy_to_add_eV": {"barrier": {"H": -0.242, "D": -0.171}, "reverse_barrier": {"H": -0.056, "D": -0.04}, "reaction_energy": {"H": -0.186, "D": -0.131}}}, "rates": {"about": "Estimates as (kT/h) exp(−barrier/kT), with any zero-point term above, and with no entropy or tunnelling. They are for atoms that already lie as at that end, so the supply of a reactant isn't in them. A barrier under 0.15 eV has none, nor has a path with no top between its ends, or an end that is held or that lies over a dip. The isotope ratio is from the harmonic partition functions of the modes above. An error of 0.1 eV is a factor of 18 at 125 °C, and of 6 at 400 °C.", "reverse at 125 °C": {"log10_per_second": {"HSE06": 11.0, "HISS": 9.7, "LC-ωPBE": 9.5, "r²SCAN": 10.7, "r²SCAN+rVV10": 11.0}, "spread_in_decades": 1.5, "rate_over_that_with_D_for_every_moving_H": 1.9}, "reverse at 400 °C": {"log10_per_second": {"HSE06": 12.0, "HISS": 11.2, "LC-ωPBE": 11.1, "r²SCAN": 11.8, "r²SCAN+rVV10": 12.0}, "spread_in_decades": 0.9, "rate_over_that_with_D_for_every_moving_H": 1.6}}, "electrons_in_HSE06": {"gap of Si₀.₇₅Ge₀.₂₅, eV": 0.9, "start": {"iao_charges": {"N232": -0.69, "H233": 0.33, "H234": 0.35, "H235": 0.33, "Si110": 0.26}, "hirshfeld_spins": {"Si115": 0.02, "Si102": 0.02, "Si108": 0.02, "Si83": 0.02}}, "top": {"iao_charges": {"N232": -0.79, "H233": 0.31, "H234": 0.32, "H235": 0.05, "Si110": 0.34}, "hirshfeld_spins": {"H235": 0.15, "N232": 0.14, "Ge91": 0.12, "Si100": 0.11}, "localised orbitals over the valence edge of Si₀.₇₅Ge₀.₂₅": [{"eV": 0.42, "spin": "up", "filling": 1.0, "largest_shares": {"H235": 0.17, "Ge91": 0.13, "N232": 0.09, "Si100": 0.08}}]}, "end": {"iao_charges": {"N232": -0.92, "H233": 0.3, "H234": 0.31, "H235": -0.04, "Si110": 0.41}, "hirshfeld_spins": {"Ge91": 0.18, "H235": 0.16, "Si100": 0.12, "Si109": 0.11}, "localised orbitals over the valence edge of Si₀.₇₅Ge₀.₂₅": [{"eV": 0.78, "spin": "down", "filling": 0.0, "largest_shares": {"H235": 0.16, "Ge91": 0.15, "Si100": 0.08, "Si109": 0.08}}]}}, "ends_in_HSE06": {"start": [{"atom": "N232", "bonds_angstrom": {"H234": 1.022, "H235": 1.028, "H233": 1.03, "Si110": 1.889}, "bond_angles_degrees": [104.1, 106.0, 107.2, 111.5, 112.1, 115.1]}, {"atom": "H233", "bonds_angstrom": {"N232": 1.03}}, {"atom": "H234", "bonds_angstrom": {"N232": 1.022}}, {"atom": "H235", "bonds_angstrom": {"N232": 1.028}}, {"atom": "Si110", "bonds_angstrom": {"N232": 1.889, "Si120": 2.342, "Si99": 2.35, "Si111": 2.35}, "bond_angles_degrees": [103.0, 106.2, 108.7, 111.9, 112.4, 113.8]}], "end": [{"atom": "N232", "bonds_angstrom": {"H234": 1.008, "H233": 1.008, "Si110": 1.721}, "bond_angles_degrees": [110.7, 119.9, 121.0]}, {"atom": "H233", "bonds_angstrom": {"N232": 1.008}}, {"atom": "H234", "bonds_angstrom": {"N232": 1.008}}, {"atom": "H235", "bonds_angstrom": {"Si100": 1.597}}, {"atom": "Si110", "bonds_angstrom": {"N232": 1.721, "Si120": 2.339, "Si111": 2.345, "Si99": 2.371}, "bond_angles_degrees": [105.6, 108.1, 108.2, 108.3, 111.7, 114.6]}]}, "near_atoms_in_HSE06_angstrom": {"start": {"H235": [0.25, 0.34, 1.2], "N232": [0.91, 1.12, 1.29], "Si100": [-0.73, -0.7, -1.92], "H233": [0.3, 1.95, 1.33], "H234": [1.35, 1.03, 2.21], "Si109": [-2.12, -0.73, -0.01], "O197": [-1.16, -0.92, 1.35], "Si110": [2.11, 1.18, -0.17], "Si99": [0.68, 1.19, -2.03], "O227": [1.05, -2.27, 1.54], "Si154": [-0.31, -1.91, 2.34], "Si115": [1.92, -2.58, 0.14], "Si104": [0.64, -2.61, -1.86], "Si111": [3.39, -0.78, -0.05], "O186": [-0.94, 3.34, 1.24], "Si119": [-1.88, 3.23, -0.17], "O222": [-0.12, -1.04, 3.69], "O223": [0.97, 1.15, 4.3], "O170": [4.33, -0.8, 1.31], "Si120": [3.38, 3.15, -0.02], "Si157": [-0.15, 4.41, 2.2], "O182": [0.43, 3.56, 3.44], "Si156": [-0.02, 0.01, 4.92], "O226": [1.06, 5.04, 1.36], "Si136": [1.26, 2.74, 4.53], "O179": [4.31, 3.09, 1.35], "O229": [2.86, 2.99, 4.36]}, "top, those over 0.1 Å from the start": {"H235": [0.0, 0.0, 0.0], "N232": [0.8, 0.92, 1.03], "Si100": [-0.63, -0.6, -1.68], "H233": [0.14, 1.68, 1.22], "H234": [1.04, 0.47, 1.91], "Si109": [-2.17, -0.75, 0.09], "O197": [-1.45, -1.13, 1.54], "Si99": [0.76, 1.25, -2.08], "O227": [0.97, -2.23, 1.5]}, "end, those over 0.1 Å from the start": {"H235": [-0.07, -0.44, -0.28], "N232": [1.0, 1.05, 1.31], "Si100": [-0.64, -0.67, -1.76], "H233": [0.23, 1.68, 1.45], "H234": [1.36, 0.73, 2.2], "Si109": [-2.19, -0.75, 0.07], "O197": [-1.45, -1.07, 1.51], "Si110": [2.06, 1.2, -0.03], "O227": [0.95, -2.26, 1.47]}}, "other_routes_in_r²SCAN": ["Its top lies 0.23 eV over the given one's."], "run_times": ["r²SCAN relaxation in our DFT code (231 atoms): 51 s on 16 vCPUs (AMD EPYC).", "r²SCAN single point with a search for lower states in our DFT code, 2 runs (230 to 231 atoms): 155 to 183 s each on 16 vCPUs (AMD EPYC).", "sketches of the reaction's routes from a model of springs: 4 s on 2 vCPUs (AMD EPYC).", "searches for saddles and their ends with a learned potential, and not DFT (234 atoms): 90 s on one shared H100.", "r²SCAN single point in our DFT code, 7 runs (234 atoms): 64 to 200 s each on 16 vCPUs (AMD EPYC, Intel Xeon, Intel Xeon 6975P-C).", "r²SCAN relaxation of a reaction's end in our DFT code, 13 runs (230 to 234 atoms): 157 to 513 s each on 16 vCPUs (AMD EPYC, AMD EPYC 9755, Intel Xeon).", "search of the reaction's routes with the learned potential PET-MAD (234 atoms): 708 s on 16 vCPUs (Intel Xeon).", "r²SCAN elastic band in our DFT code, 2 runs (234 atoms): 2,776 to 3,964 s each on 32 vCPUs (AMD EPYC, Intel Xeon).", "r²SCAN single point with a search for lower states in our DFT code, 3 runs (234 atoms): 13 to 14 s each on one H100.", "HSE06 relaxation in our DFT code (231 atoms): 279 s on 16 vCPUs (AMD EPYC).", "HSE06 single point with a search for lower states in our DFT code, 2 runs (230 to 231 atoms): 31 to 41 s each on one H200.", "HSE06 relaxation of a reaction's end in our DFT code, 2 runs (234 atoms): 20 to 23 s each on one H100.", "HSE06 elastic band in our DFT code (234 atoms): 206 s on one H100.", "HSE06 single point with a search for lower states in our DFT code, 3 runs (234 atoms): 37 to 40 s each on one H100.", "HSE06 relaxation of a reaction's end in our DFT code (230 atoms): 20 s on one H200.", "HISS single point with a search for lower states in our DFT code, 3 runs (234 atoms): 48 to 57 s each on one H100.", "HISS single point with a search for lower states in our DFT code, 2 runs (230 to 231 atoms): 47 to 48 s each on one H200.", "RPBE single point with a search for lower states in our DFT code, 3 runs (234 atoms): 12 to 13 s each on one H100.", "RPBE single point with a search for lower states in our DFT code, 2 runs (230 to 231 atoms): 116 to 239 s each on 16 vCPUs (AMD EPYC, Intel Xeon).", "r²SCAN+rVV10 single point with a search for lower states in our DFT code, 3 runs (234 atoms): 13 to 14 s each on one H100.", "r²SCAN+rVV10 single point with a search for lower states in our DFT code, 2 runs (230 to 231 atoms): 125 to 337 s each on 16 vCPUs (AMD EPYC, Intel Xeon).", "LC-ωPBE single point with a search for lower states in our DFT code, 3 runs (234 atoms): 82 to 112 s each on one H100.", "LC-ωPBE single point with a search for lower states in our DFT code, 2 runs (230 to 231 atoms): 66 to 74 s each on one H200.", "r²SCAN displacements of hydrogen in our DFT code, 3 runs (234 atoms): 514 to 580 s each on 16 vCPUs (AMD EPYC 9755)."]}